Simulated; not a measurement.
{"formula": "CdZnTe2", "space_group": "R3m", "property": "point defect", "of": {"defect": "Te on Zn's site"}, "method": {"name": "HSE06 supercell at one k-point, with the atoms held where r²SCAN+rVV10 left them after a search in PBEsol, and corrected for its size", "program": "VASP 6.6.1, with our DFT code for the band gap and the permittivities, and pydefect 0.10.1 for the correction", "known_error": "This sort of defect wasn't checked systematically, but donors' levels deeper than 0.1 eV were 0.3 eV from measured ones on average, and anion vacancies' 0.5 eV."}, "notes": ["Charges from +4 to −2 were calculated, in a supercell of 48 atoms whose images lie 11.8 Å apart. There, at one mean-value k-point, away from Γ, VASP relaxed 29 defect structures with PBEsol, and then, with r²SCAN+rVV10, the best at each charge that the defect held. A relaxation stops, often at its first step in the second functional, once it is predicted to gain under 4 meV more in the first or 8 meV in the second, and that gain is counted. One that runs out of steps may have up to 50 meV left. The size correction (after Kumagai and Oba) uses a static permittivity of 10.5 to 10.7 by axis.", "Only the nearest neighbours are listed, so longer bonds may be left out.", "The remaining notes are on the crystal's structure and ground state.", "The gap in r²SCAN+rVV10 is typically 20 to 30% too narrow, by our tests.", "With spin–orbit coupling a gap in r²SCAN+rVV10 is usually too narrow, so it needn't be nearer the real one than the gap without."], "caution": "Some of these results are doubtful; see the notes after them.", "values": {"host_band_gap_eV": 1.69, "stable_charges": [2, 1, 0, -2], "further_charges_may_be_stable": true, "transition_levels": [{"charges": "+2/+1", "above_valence_band_eV": 0.02, "below_conduction_band_eV": 1.67}, {"charges": "+1/0", "above_valence_band_eV": 0.33, "below_conduction_band_eV": 1.36}, {"charges": "0/-2", "above_valence_band_eV": 1.28, "below_conduction_band_eV": 0.41}]}, "structure": {"cell": {"a": 4.446, "c": 21.933}, "sites": [["Cd", "3a", 0, 0, 0], ["Zn", "3a", 0, 0, 0.4977], ["Te", "3a", 0, 0, 0.128], ["Te", "3a", 0, 0, 0.6176]], "relaxed_in": "r²SCAN+rVV10", "starting_structure": "a calculated one from the Alexandria database"}, "ground_state": {"method": "r²SCAN+rVV10", "program": "our DFT code", "energy_above_hull_meV_per_atom": 21, "magnetic_order": "none"}, "notes_on_the_results": {"notes": ["VASP then ran HSE06 on five of the defect's structures and on the perfect cell, with the atoms held. Those are the states that were stable in r²SCAN or might become so, and the hybrid hasn't tested any other charge. The valence-band top is the perfect cell's highest level, moved by r²SCAN's step from its k-point to the true top, and the gap of 1.7 eV is HSE06's by our DFT code. These values leave out spin–orbit coupling, which narrows the ground state's gap by 0.27 eV.", "As the Fermi level rises through the gap, the defect's charge goes from +2 to +1, then 0, then −2. (+2/+1) lies 0.02 eV above the valence-band top and 1.67 eV below the conduction-band bottom. (+1/0) lies 0.33 eV above the valence-band top and 1.36 eV below the conduction-band bottom. (0/−2) lies 1.28 eV above the valence-band top and 0.41 eV below the conduction-band bottom. It takes more than one electron at once, but there the charge −1 lies 0.04 eV higher, so near that a negative U isn't shown.", "Counting from the valence-band top, the study from r²SCAN+rVV10's energies, in the same gap, has (+1/0) at 0.36 eV; (0/−1) at 1.16 eV; (−1/−2) at 1.19 eV.", "At a charge of +2, it has 4 Te at 2.86 to 3.04 Å, where Zn had 4 Te at 2.63 to 2.69 Å. At a charge of +1, with one unpaired electron and 85% of the atoms' spin on two Te, it has 4 Te at 2.86 to 3.42 Å, where Zn had 4 Te at 2.63 to 2.69 Å, and lies 0.7 Å off the site. At a charge of 0, it has 3 Te at 2.86 to 2.96 Å, where Zn had 4 Te at 2.63 to 2.69 Å (of which 1 Te is now 3.71 Å away), and lies 1.0 Å off the site. At a charge of −2, it has 1 Zn at 2.69 Å, 2 Te at 2.81 to 3.27 Å and 1 Cd at 2.93 Å, where Zn had 4 Te at 2.63 to 2.69 Å (of which 2 Te are now 3.76 to 4.00 Å away), and lies 1.9 Å off the site, and one Te atom has moved 1.5 Å away from the defect's site, and two Te have formed a bond of 3.31 Å.", "That near the valence-band top, and at so high a charge, (+2/+1) may not lie in the gap at all, given the error of the correction for the cell's size.", "The remaining notes are on the crystal's structure and ground state.", "Another structure of this formula, one from the Materials Project in space group I-42d, lies 18 meV per atom below the crystal."]}, "run_times": {"this_property": ["Our DFT code, r²SCAN single point, 2 runs (4 atoms): 6 s (108 k-points) and 7 s (338 k-points) on 4 vCPUs (AMD EPYC).", "Our DFT code, r²SCAN single point with band energies, 3 runs (4 atoms): from 4 s (108 k-points, bands at 3 k-points) to 15 s (196 k-points, bands at 4 k-points) on 4 vCPUs (AMD EPYC), summing to 27 s.", "Our DFT code, HSE06 single point (4 atoms, 108 k-points): 17 s on 16 vCPUs (AMD EPYC).", "Our DFT code, r²SCAN DFPT Γ-point phonons, permittivity and Born charges with their ground state (4 atoms, 196 k-points, 784-point k-mesh for the density and further k-points of its own for the field's response): 33 s on 16 vCPUs (AMD EPYC).", "pydefect, finite-size charge corrections, 31 runs: 2 to 4 s each on 4 vCPUs, summing to 93 s.", "Its runs, timed or not, include those on the perfect crystal, and the semilocal search for the defect's structures."]}}